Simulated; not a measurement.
{"formula": "Ta4Co2N", "space_group": "Fd-3m", "property": "thermal expansion", "method": {"name": "the quasi-harmonic approximation to first order (Grüneisen's relation), by finite displacements in r²SCAN", "program": "The DFT code for the forces and stresses, with our own scripts for the phonons and their sums", "known_error": "In our test of r²SCAN on 24 metals, mostly elements, the mean coefficient near 300 K was typically 10% from the measured one, and nine in ten were within 27%."}, "notes": ["The phonons are frozen waves at 2 special wavevectors, in supercells of up to 56 atoms, with the crystal pulled and pushed by up to 0.8%.", "The modes and the stiffness are kept as at 0 K, so above 300 K a real crystal's coefficient usually rises further than these do.", "The full quasi-harmonic approximation, which lets the crystal soften as it swells and here, as a simplification, takes each frequency as a straight line in the strain, is no surer than the first order.", "The listed modes are at the volume of 0 K, and their Grüneisen parameters are for pressure from all sides. A single mode's is less sure than a group's, above all at a low frequency.", "Left out are defects, melting and other changes of phase, and any anharmonicity beyond the modes' shift with strain.", "The spins are held in their order of 0 K at every temperature, so the change of volume as that order is lost, as in Invar, is left out too, as is their heat capacity.", "In our test of r²SCAN on magnetic metals, the mean coefficient was 1% too high for Fe, 18% too high for Co, 19% too low for Ni (against values from memory), and 2.4 times the measured one for Cr, which is near its Néel point.", "A mean coefficient is over the directions, and at one temperature unless a range is named. The bulk moduli are Reuss's bound. Those at 0 and 300 K are the static lattice's at those temperatures' volumes, so they have only the softening that comes from swelling. The modes are grouped by frequency, and their Grüneisen parameters are weighted by heat capacity. Those, the thermal pressures and any compliances are at the volume of 0 K with zero-point motion, and the mean coefficient is the thermal pressure over three times the modulus there.", "The values leave out spin–orbit coupling.", "The remaining notes are on the crystal's structure and ground state.", "r²SCAN can give a metal moments that are too large, or that the real one lacks, and can choose the wrong order."], "structure": {"origin_choice": 2, "cell": {"a": 11.552}, "sites": [["Ta", "16c", 0, 0, 0], ["Ta", "48f", 0.4376, 0.125, 0.125], ["Co", "32e", 0.208, 0.208, 0.208], ["N", "16d", 0.5, 0.5, 0.5]], "relaxed_in": "r²SCAN", "starting_structure": "a calculated one from the Materials Project"}, "values": {"mean_linear_expansion_at_300_K_1e-6_per_K": 6.0, "mean_linear_expansion_by_temperature_1e-6_per_K": {"100 K": 3.7, "200 K": 5.3, "300 K": 6.0, "400 K": 6.3, "500 K": 6.5, "700 K": 6.7, "1000 K": 6.8, "1300 K": 6.9}, "mean_linear_expansion_from_300_to_1000_K_1e-6_per_K": 6.6, "fully_quasi_harmonic_expansion_at_300_K_1e-6_per_K": 6.2, "electrons_part_of_expansion_1e-6_per_K": 0.1, "mean_gruneisen_parameter_at_300_K": 1.68, "mean_frequency_by_third_of_the_modes_cm-1": {"lowest": 109, "middle": 171, "highest": 368}, "gruneisen_parameter_by_third_of_the_modes": {"lowest": 1.5, "middle": 1.8, "highest": 1.9}, "part_of_mean_expansion_by_third_of_the_modes_1e-6_per_K": {"lowest": 1.9, "middle": 2.2, "highest": 1.9}, "thermal_pressure_at_300_K_MPa_per_K": 4.6, "zero_point_swelling_percent_of_volume": 0.32, "volume_at_300_K_Å3_per_atom": 13.86, "density_at_300_K_g_per_cm3": 14.65, "static_bulk_modulus_GPa": 257, "bulk_modulus_at_0_K_GPa": 254, "bulk_modulus_at_300_K_GPa": 251, "heat_capacity_at_constant_pressure_at_300_K_J_per_K_mol_atoms": 22.9, "specific_heat_at_300_K_J_per_g_K": 0.187, "electrons_part_of_heat_capacity_J_per_K_mol_atoms": 0.4, "calculated_wavevectors": [{"at": "L", "percent_of_zone": 50.0, "modes_as_cm-1_and_gruneisen_parameter": [[64, 1.4], [64, 1.4], [65, 1.2], [65, 1.2], [84, 1.4], [84, 1.4], [97, 1.1], [97, 1.1], [105, 1.2], [105, 1.5], [107, 1.4], [108, 1.1], [108, 1.1], [110, 1.6], [112, 1.5], [115, 1.4], [115, 1.4], [118, 1.2], [121, 1.7], [121, 1.7], [127, 1.8], [127, 1.8], [130, 1.6], [136, 1.6], [136, 1.6], [136, 2.7], [139, 1.7], [144, 1.7], [144, 1.7], [145, 1.5], [145, 1.5], [146, 1.8], [147, 1.4], [147, 1.4], [148, 1.5], [149, 1.6], [149, 1.6], [159, 1.5], [161, 1.9], [170, 1.59], [170, 1.59], [173, 1.56], [173, 1.56], [178, 1.29], [178, 1.88], [179, 2.31], [179, 2.31], [181, 1.71], [186, 2.11], [186, 2.11], [188, 1.71], [200, 1.93], [201, 2.24], [202, 1.96], [202, 1.96], [202, 1.68], [207, 1.75], [207, 1.75], [210, 1.66], [212, 1.92], [212, 1.92], [217, 2.13], [222, 1.99], [222, 1.99], [224, 2.32], [224, 2.32], [225, 1.64], [225, 1.64], [228, 1.99], [231, 1.96], [231, 1.96], [240, 1.85], [535, 1.96], [542, 1.95], [542, 1.95], [559, 1.86], [559, 1.86], [561, 1.83], [561, 1.83], [562, 1.81], [567, 1.84], [583, 1.75], [583, 1.75], [589, 1.7]]}, {"at": "X", "percent_of_zone": 50.0, "modes_as_cm-1_and_gruneisen_parameter": [[72, 1.0], [72, 1.0], [75, 1.1], [75, 1.1], [89, 1.0], [89, 1.0], [96, 1.9], [96, 1.9], [99, 1.1], [99, 1.1], [104, 1.6], [104, 1.6], [105, 1.4], [105, 1.4], [119, 1.5], [119, 1.5], [124, 1.5], [124, 1.5], [125, 1.7], [125, 1.7], [126, 1.9], [126, 1.9], [129, 1.4], [129, 1.4], [134, 1.2], [134, 1.2], [139, 1.8], [139, 1.8], [140, 1.4], [140, 1.4], [144, 2.0], [144, 2.0], [155, 1.7], [155, 1.7], [157, 1.4], [157, 1.4], [161, 1.7], [161, 1.7], [164, 1.6], [164, 1.6], [164, 1.8], [164, 1.8], [168, 1.8], [168, 1.8], [175, 1.63], [175, 1.63], [182, 2.15], [182, 2.15], [186, 1.93], [186, 1.93], [191, 1.59], [191, 1.59], [199, 2.22], [199, 2.22], [200, 1.87], [200, 1.87], [211, 1.95], [211, 1.95], [214, 1.64], [214, 1.64], [214, 2.08], [214, 2.08], [219, 1.59], [219, 1.59], [221, 1.97], [221, 1.97], [231, 2.0], [231, 2.0], [234, 2.08], [234, 2.08], [235, 1.93], [235, 1.93], [540, 1.95], [540, 1.95], [557, 1.88], [557, 1.88], [562, 1.81], [562, 1.81], [563, 1.83], [563, 1.83], [568, 1.8], [568, 1.8], [584, 1.74], [584, 1.74]]}]}, "ground_state": {"method": "r²SCAN", "program": "dft", "energy_above_hull_meV_per_atom": 0, "magnetic_order": "ferromagnetic"}, "notes_on_the_results": {"notes": ["As a check, a set that samples the zone more coarsely (one special wavevector, in a supercell of 56 atoms) gives a mean coefficient of 6.0 × 10⁻⁶/K and a mean Grüneisen parameter of 1.67, both at 300 K. Both sets were chosen by the learned potential PET-OMat, which gives 8.2 × 10⁻⁶/K for the mean coefficient at 300 K, on a structure that the potential relaxed and DFT didn't.", "In the coarser set of wavevectors, the Grüneisen parameters of the groups of modes differ by up to 0.01, and their mean frequencies by up to 1%.", "No mode at these wavevectors has a negative Grüneisen parameter.", "In DFT the crystal has no imaginary mode at the wavevectors that were calculated for these numbers, near the volume that zero-point motion gives it. The electrons are smeared by 0.25 eV, which can hide an instability that comes from states near the Fermi level. The crystal is stable throughout the zone in the learned potential PET-OMat, on a structure that the potential relaxed and DFT didn't.", "A separate calculation of its harmonic spectrum, by frozen waves, found no imaginary mode at its own wavevectors."]}, "run_times": {"this_property": ["The learned potential PET-OMat, relaxation, and quasi-harmonic phonons in supercells (28-atom unit cell): 3.6 min on 4 vCPUs (AMD EPYC).", "r²SCAN single point, 44 runs (spin-polarised): from 19 s (28 atoms, 5×5×5 k-mesh) to 7.0 min (56 atoms, 36 k-points) on 16 vCPUs (Intel Xeon), summing to 2.7 h.", "Together these used 43 vCPU-hours."]}}